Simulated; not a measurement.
{"step": "Ru(acac)3* → Ru(acac)2* + acac*", "covered_by": "Al*, 24 in the cell, or 14.9 a nm²", "abbreviations": {"acac": "acetylacetonate, C5H7O2"}, "face": "RuAl(100)", "about": "Part of a network of reactions for the thermal atomic layer deposition of RuAl on itself. The slab was cut from the crystal at rev-vdW-DF2's lattice (a = 2.993 Å), and is 8.8 Å thick, with its lowest 57% of atoms held and Al outermost. In rev-vdW-DF2 it had the lowest surface energy of 8 endings of 5 low-index faces that aren't polar, each in its smallest cell, at chemical potentials midway between those of the film's equilibria with its two neighbouring solids. In rev-vdW-DF2's tests of this slab with Cl, CO and an adatom, a finer k-mesh than the energies' moved an energy of adsorption by up to 0.02 eV (0.9%), a wider cell (where the site was the same) by 0.02 eV (0.9%), and more held layers by 0.02 eV (1.2%), where the percentages are of those energies' mean size.", "method": "Plane-wave PAW DFT in our DFT code. rev-vdW-DF2 made the structures and vibrations, from starts that learned potentials proposed, and r²SCAN+rVV10, optB88-vdW and RPBE are single points on those structures. optB88-vdW is close kin to rev-vdW-DF2, so their agreement shows little. RPBE has no dispersion, so it binds large fragments too weakly, to the slab and to each other. A star marks what is adsorbed. Energies are electronic, with no zero-point energy unless they say so. PET-MAD ran with D3 dispersion. The slab is Al72Ru54, with its lowest 72 atoms held, in a cell of 1.61 nm² by 32.5 Å, with a dipole correction. Its k-mesh is 2×2 shifted for structures and 3×3 for energies, which are extrapolated from a Gaussian smearing of 0.2 eV. Each energy had a search for lower electronic states. rev-vdW-DF2's also tested for a magnet, and the other methods have spin only where it found one. In a bond or a structure the slab's atoms are marked (s) and the layer's (l), and z is from the slab's highest atom under the layer alone. Atoms count as bonded within 1.22 times the sum of their covalent radii plus 0.1 Å, and hollows of different stacking aren't told apart. Wavenumbers are with the slab held still, so by the reduced mass the stretch of a bond to one of its atoms is too low, by up to about half where that atom is much the lighter. The layer is held still too, so the stretch of a heavy atom's bond to one of its light atoms can be several times too low. The layer serves as the surface. Its atoms stay near their places in the lowest arrangement found in which all touch the slab, and none of the slab's moves by over about 1.8 Å. Each energy is taken against that layer alone. Whatever the equation names is added to the whole layer. Whether such a layer would form, or last at a process's temperature, isn't tested here. Each reactant and product is at its lowest found, in a cell of its own with the whole layer.", "the_layer_alone_in_rev-vdW-DF2": {"copies_by_their_bonds": {"Al to 4 Al and 1 Ru": 12, "Al to 4 Al": 6, "no bond to the slab": 6}, "contacts_of_bonding_length_between_copies": {"Al–Al": 60}}, "search": "The learned potential PET-MAD began 64 scans, and refined the lowest. Another search began from a low pose of Ru(acac)3* that DFT had relaxed. DFT tried only the lowest few paths, and a lower one may exist. Moves between sites are taken to be faster than the step.", "known_errors": ["Against 15 barriers of small molecules on Ru, Rh, Ir and NiAl, derived from measurements (three are those of functionals that match molecular beams, one of them RPBE), the mean absolute error was 0.41 eV (46% of the mean size) in rev-vdW-DF2, 0.50 (55%) in r²SCAN+rVV10, 0.35 (39%) in optB88-vdW and 0.16 (18%) in RPBE. On average rev-vdW-DF2 put the 7 from the gas 0.56 eV (77%) too low, the 5 splittings on the surface 0.29 eV (31%) too low and the 3 recombinations 0.28 eV (22%) too high. In rev-vdW-DF2, 29 differences between them of over 0.2 eV (0.87 on average) were 58% off, and 86% had the right sign. So rev-vdW-DF2 missed our pass mark (0.2 eV and 25%, with differences under 50% off and 85% right in sign). RPBE met it. Trends between faces are barely tested. No measured case had a halogen, a precursor or a large ligand, or was on Mo or a silicide.", "In all 26 whole reactions that were checked against tabulated enthalpies (of metal halides, carbonyls and RuO₄), all four methods put the way from the gaseous precursor to the film too far uphill, by a mean 1.6 to 1.9 eV a molecule (47% to 57% of the mean size). Their spread doesn't show this error, and how it's shared among the steps is unknown.", "That check is of clean faces. Among spectators only two values were checked, water's binding among O on Ru and CO's barrier to burning among O on Rh (with 0.44 of a layer, against the measured 0.5), and the mean absolute error was 0.18 eV (20% of the mean size) in rev-vdW-DF2, 0.33 (37%) in r²SCAN+rVV10, 0.18 (21%) in optB88-vdW and 0.27 (30%) in RPBE. These are too few for a pass.", "A lower arrangement may exist. A fragment that is no step's reactant has seldom had such a start.", "Of 161 random states and tops on covered faces, a search twice as long from another seed found one lower by over 0.1 eV for 29 (18%), by 1.12 eV at most, and only a higher one for 25. It found one for 1 of the 2 that had none.", "In 14 random cases with no spin in the narrower cells, VASP's r²SCAN+rVV10 gave the saddles' heights over their two ends within 0.008 eV of this program's on average (1.0% of their mean size), and 0.04 eV at worst."], "outcome": "The top is a saddle that was converged on DFT's forces, with a negative curvature along its mode. DFT relaxations from its two sides gave the structures before and after it. Those could stop at 0.05 eV/Å, so either may be a shelf and no true minimum.", "top_above_the_reactants_eV": {"covered": {"rev-vdW-DF2": 0.36, "r²SCAN+rVV10": 0.36, "optB88-vdW": 0.34, "RPBE": 0.11, "range": "0.25 eV, 85% of their mean size (0.02 eV without RPBE)"}}, "top_above_the_free_molecule_eV": {"covered": {"rev-vdW-DF2": -3.54, "r²SCAN+rVV10": -3.72, "optB88-vdW": -3.92, "RPBE": -0.68, "range": "3.24 eV, 109% of their mean size (0.38 eV without RPBE)", "signs": "agree"}}, "rates": {"about": "By transition-state theory, at kT/h over the highest in free energy of the top and the two sides, with no tunnelling, diffusion or count of equivalent paths. Where two fragments meet, a constant is per site, and is to be multiplied by both coverages. The adsorbate's atoms vibrate harmonically on a rigid slab, with imaginary modes and those under 50 cm⁻¹ raised to that, which understates the entropy of what is loosely bound. They leave out the layer's own vibrations and the entropy of its arrangements. The products apart have no energy here, so no rise to them is counted.", "°C": [200, 300, 400], "forward": {"rev-vdW-DF2_zero_point_change_to_the_top_eV": -0.04, "rev-vdW-DF2_prefactor_over_the_top_at_300_°C_per_s": "1.5e+13", "log10_rate_constant_per_s": {"rev-vdW-DF2": [9.7, 10.3, 10.8], "r²SCAN+rVV10": [9.7, 10.4, 10.8], "optB88-vdW": [9.9, 10.5, 10.9], "RPBE": [12.3, 12.5, 12.6], "range": [2.6, 2.2, 1.8], "range_without_RPBE": [0.2, 0.2, 0.1]}}, "from_the_gas": {"about": "Of an ideal gas that is trapped at every collision, and then either leaves or takes this step, on 15 sites a nm².", "collisions_per_site_and_s_at_10_Pa": [4000.0, 3700.0, 3400.0], "log10_chance_per_collision": {"rev-vdW-DF2": [0.0, 0.0, 0.0], "r²SCAN+rVV10": [0.0, 0.0, 0.0], "optB88-vdW": [0.0, 0.0, 0.0], "RPBE": [-1.2, -2.4, -3.2], "range": [1.2, 2.4, 3.2], "range_without_RPBE": [0.0, 0.0, 0.0]}}}, "in_rev-vdW-DF2": {"apart": {"Ru(acac)3*": "Ru to 3 Al; O to 1 Al (×2); C to 1 Al; O to 2 Al"}, "along_the_path": {"before": {"eV_against_the_top_on_the_structures_mesh": -0.32, "parting_Ru1–O43_Å": 2.26, "bonded": "Ru to 3 Al; O to 1 Al (×2); C to 1 Al; O to 2 Al"}, "top": {"eV_against_the_top_on_the_structures_mesh": 0.0, "parting_Ru1–O43_Å": 2.87, "bonded": "Ru to 3 Al; O to 1 Al (×2); C to 1 Al; O to 2 Al"}, "after": {"eV_against_the_top_on_the_structures_mesh": -1.0, "parting_Ru1–O43_Å": 3.6, "bonded": "Ru to 4 Al; O to 1 Al (×3); C to 1 Al; O to 2 Al"}}, "at_the_top": {"bonds_to_the_slab_Å": {"Ru1–Al(l)": [2.49, 2.58, 2.58], "O21–Al(l)": [1.85], "O35–Al(l)": [1.78], "C38–Al(l)": [2.05], "O43–Al(l)": [1.87, 1.93]}, "own_bonds_Å": {"C2–C6": 1.51, "Ru1–O7": 2.1, "C6–O7": 1.28, "C6–C8": 1.41, "C8–C10": 1.41, "C10–C11": 1.5, "Ru1–O15": 2.01, "C10–O15": 1.29, "C16–C20": 1.5, "Ru1–O21": 2.12, "C20–O21": 1.32, "C20–C22": 1.38, "C22–C24": 1.43, "C24–C25": 1.51, "Ru1–O29": 2.15, "C24–O29": 1.26, "C30–C34": 1.5, "C34–O35": 1.35, "C34–C36": 1.36, "C36–C38": 1.49, "C38–C39": 1.52, "C38–O43": 1.5}, "bader_charge_e": "not given, as its basins were doubtful", "work_function_eV": {"the_layer_alone": 4.27, "with_it": 3.53}, "moment_of_the_cell_μB": 0.28, "wavenumbers_cm-1": "59i 40 46 52 60 63 70 77 81 89 97 102 114 123 126 134 141 160 165 179 185 191 194 201 208 225 231 234 246 255 259 263 270 273 298 303 394 405 415 434 446 456 512 515 518 561 567 585 588 620 621 656 662 667 701 742 773 787 890 908 913 929 937 949 989 994 1004 1005 1007 1009 1010 1010 1012 1016 1016 1057 1158 1185 1186 1188 1233 1237 1318 1337 1339 1339 1345 1348 1351 1373 1380 1403 1406 1410 1410 1413 1416 1418 1425 1428 1433 1434 1437 1478 1488 1491 1569 1591 2904 2916 2923 2927 2929 2939 2966 2968 2972 2973 2985 2997 3009 3025 3027 3030 3048 3049 3066 3083 3098", "structure_Å": "Ru1 0.00 0.00 4.55; C2 -0.81 -4.18 5.44; H3 -1.66 -4.26 4.74; H4 -1.22 -4.17 6.46; H5 -0.16 -5.05 5.32; C6 -0.07 -2.88 5.18; O7 -0.80 -1.83 5.18; C8 1.34 -2.92 5.04; H9 1.81 -3.90 5.17; C10 2.23 -1.84 4.87; C11 3.70 -2.04 5.12; H12 3.96 -3.11 5.16; H13 3.96 -1.57 6.08; H14 4.29 -1.54 4.34; O15 1.91 -0.63 4.57; C16 -3.98 1.33 5.96; H17 -4.12 2.14 5.23; H18 -4.54 0.46 5.59; H19 -4.38 1.65 6.93; C20 -2.52 1.00 6.05; O21 -2.00 0.57 4.91; C22 -1.79 1.16 7.21; H23 -2.35 1.53 8.06; C24 -0.39 0.94 7.43; C25 0.16 1.33 8.78; H26 -0.60 1.33 9.57; H27 0.99 0.67 9.04; H28 0.57 2.36 8.70; O29 0.44 0.49 6.60; C30 -0.83 4.74 6.76; H31 -1.53 4.04 7.25; H32 -0.18 5.19 7.52; H33 -1.45 5.53 6.30; C34 -0.05 4.03 5.69; O35 -0.82 3.52 4.72; C36 1.31 3.95 5.70; H37 1.84 4.42 6.54; C38 2.21 3.39 4.66; C39 3.49 2.83 5.25; H40 3.26 2.00 5.93; H41 4.17 2.46 4.46; H42 4.03 3.62 5.80; O43 1.58 2.29 3.85; Al(l) 0.30 -0.23 2.09; Al(l) -0.26 2.34 3.51; Al(l) -2.17 -0.01 3.16; Al(l) 2.48 4.76 3.15; Al(l) 2.28 2.03 2.07"}}, "notes": ["Ru(acac)3* is bound differently on the clean face (C to 1 Al; O to 1 Al (×3)), so the two faces' values are of unlike states.", "The clean face's top is no saddle.", "The two faces' tops are bound in unlike ways, so their difference includes a change of path."], "doubts": ["Some of these results are doubtful; see the notes after them."], "notes_on_the_results": {"doubts": ["The layer itself may not last. In rev-vdW-DF2 a structure of it in which a copy rose out of contact with the slab lay 0.27 eV lower, and was set aside."]}, "run_times": ["a search for a fragment's layers with the learned potential PET-MAD (162 atoms): 1,801 s on 16 vCPUs (AMD EPYC).", "anneals by molecular dynamics, and relaxations with a learned potential, and not DFT (150 atoms): 136 s on one shared H100.", "relaxations with a learned potential, and not DFT (150 atoms): 1 s on one shared H100.", "rev-vdW-DF2 relaxation of a slab in our DFT code, 4 runs (150 atoms): 68 to 233 s each on 16 vCPUs (AMD EPYC, Intel Xeon).", "rev-vdW-DF2 single point on a slab in our DFT code, with a search for lower electronic states, 3 runs (150 atoms): 96 to 552 s each on 16 vCPUs (AMD EPYC, Intel Xeon).", "a search for a fragment's poses with the learned potential PET-MAD (193 atoms): 6,372 s on 16 vCPUs (Intel Xeon).", "a search for a step's saddles with the learned potential PET-MAD, 2 runs (193 atoms): 5,232 to 12,641 s each on 16 vCPUs (Intel Xeon).", "rev-vdW-DF2 search for a saddle and its ends in our DFT code, with the learned potential PET-MAD choosing the steps, 2 runs (193 atoms): 10,231 to 12,515 s each on 16 vCPUs (AMD EPYC, Intel Xeon).", "r²SCAN+rVV10 single point on a slab in our DFT code, with a search for lower electronic states (150 atoms): 295 s on 16 vCPUs (AMD EPYC).", "optB88-vdW single point on a slab in our DFT code, with a search for lower electronic states (150 atoms): 342 s on 16 vCPUs (Intel Xeon).", "RPBE single point on a slab in our DFT code, with a search for lower electronic states (150 atoms): 125 s on 16 vCPUs (Intel Xeon).", "rev-vdW-DF2 relaxation of a held top in our DFT code, with the learned potential PET-MAD choosing the steps (193 atoms): 264 s on 16 vCPUs (AMD EPYC).", "rev-vdW-DF2 single point on a slab in our DFT code, with a search for lower electronic states (193 atoms): 631 s on 32 vCPUs (AMD EPYC).", "r²SCAN+rVV10 single point on a slab in our DFT code, with a search for lower electronic states (193 atoms): 489 s on 32 vCPUs (AMD EPYC).", "optB88-vdW single point on a slab in our DFT code, with a search for lower electronic states (193 atoms): 656 s on 32 vCPUs (Intel Xeon).", "RPBE single point on a slab in our DFT code, with a search for lower electronic states (193 atoms): 398 s on 32 vCPUs (AMD EPYC).", "rev-vdW-DF2 force constants of an adsorbate by finite differences in our DFT code, 8 runs (193 atoms): 2,201 to 6,107 s each on 16 vCPUs (AMD EPYC, Intel Xeon)."]}